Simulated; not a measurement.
{"formula": "Ba4PdAu3", "space_group": "Pmm2", "property": "electric field gradients and quadrupole couplings", "method": {"name": "r²SCAN", "program": "our DFT code", "known_error": "These runs use's own PAW data, which differ from the ground state's."}, "notes": ["The gradients are for atoms at rest. Vzz is the tensor's principal value of largest size. A coupling is the size of eQVzz/h, for the isotope's tabulated quadrupole moment Q (Stone, IAEA, INDC(NDS)-0833, 2021). A site's number counts its element's sites in the structure's order.", "Spin–orbit coupling is left out, which can move the gradients at and beside Au. In our tests it moved some heavy elements' by next to nothing, and Bi's in Bi₂Se₃ by over half."], "caution": "Some of these results are doubtful; see the notes after them.", "structure": {"cell": {"a": 4.483, "b": 4.85, "c": 12.136}, "sites": [["Ba", "1a", 0, 0, 0], ["Ba", "1b", 0, 0.5, 0.2785], ["Ba", "1c", 0.5, 0, 0.5111], ["Ba", "1d", 0.5, 0.5, 0.7774], ["Pd", "1a", 0, 0, 0.7139], ["Au", "1b", 0, 0.5, 0.5689], ["Au", "1c", 0.5, 0, 0.2198], ["Au", "1d", 0.5, 0.5, 0.0627]], "relaxed_in": "r²SCAN", "starting_structure": "a calculated one from the Alexandria database"}, "values": {"sites": {"Ba1": {"Vzz_1e21_V_per_m2": 2.19, "asymmetry": 0.3, "isotope": "137Ba", "quadrupole_coupling_size_MHz": 12.5, "highest_NQR_line_MHz": 6.34}, "Ba2": {"Vzz_1e21_V_per_m2": -1.94, "asymmetry": 0.95, "isotope": "137Ba", "quadrupole_coupling_size_MHz": 11.1, "highest_NQR_line_MHz": 6.32}, "Ba3": {"Vzz_1e21_V_per_m2": -3.23, "asymmetry": 0.78, "isotope": "137Ba", "quadrupole_coupling_size_MHz": 18.4, "highest_NQR_line_MHz": 10.1}, "Ba4": {"Vzz_1e21_V_per_m2": -3.38, "asymmetry": 0.78, "isotope": "137Ba", "quadrupole_coupling_size_MHz": 19.3, "highest_NQR_line_MHz": 10.6}, "Pd": {"Vzz_1e21_V_per_m2": 4.89, "asymmetry": 0.72, "isotope": "105Pd", "quadrupole_coupling_size_MHz": 78.0, "highest_NQR_line_MHz": 21.6}, "Au1": {"Vzz_1e21_V_per_m2": 17.0, "asymmetry": 0.25, "Vzz_axis": "along a", "isotope": "197Au", "quadrupole_coupling_size_MHz": 225, "highest_NQR_line_MHz": 114}, "Au2": {"Vzz_1e21_V_per_m2": 11.8, "asymmetry": 0.13, "Vzz_axis": "along a", "isotope": "197Au", "quadrupole_coupling_size_MHz": 157, "highest_NQR_line_MHz": 78.5}, "Au3": {"Vzz_1e21_V_per_m2": 9.88, "asymmetry": 0.51, "Vzz_axis": "along a", "isotope": "197Au", "quadrupole_coupling_size_MHz": 131, "highest_NQR_line_MHz": 68.1}}}, "ground_state": {"method": "r²SCAN", "program": "our DFT code", "energy_above_hull_meV_per_atom": 4, "magnetic_order": "none"}, "notes_on_the_results": {"notes": ["By Löwdin's projections in our DFT code, Au1's d orbitals hold 9.70 electrons, and dxy + dx²−y² − (dxz + dyz)/2 − dz² is 0.00, with z along the axis of Vzz; Au2's d orbitals hold 9.72 electrons, and dxy + dx²−y² − (dxz + dyz)/2 − dz² is 0.00, with z along the axis of Vzz; Au3's d orbitals hold 9.71 electrons, and dxy + dx²−y² − (dxz + dyz)/2 − dz² is 0.00, with z along the axis of Vzz. These counts move charge from anions to cations, so they compare only between sites with like neighbours, and to about 0.03 electron. A positive imbalance makes Vzz more positive, but uneven p orbitals, which aren't counted, often outweigh it.", "The gradient at Pd is what is left of large parts that cancel. In our repeats of gradients over 0.3 × 10²¹ V/m² that passed our other checks, our DFT code's and VASP's sizes differed by over a quarter at 3 of 36 sites of Pd.", "The gradient at Au1, Au2 and Au3 is less sure than the known error says. Those of linear gold(I) were 11 to 38% too small, and those of square-planar gold(III) up to 1.9 mm/s off, most of all where the measured one is near zero.", "At Ba1, Ba2, Ba3, Ba4 and Pd, a coarser mesh of k-points may change the gradient by up to a quarter, or by 0.04 × 10²¹ V/m² where it is small.", "Where the asymmetry is near 1, Vzz's sign and axis say little."]}, "run_times": {"this_property": ["Our DFT code, r²SCAN single point with electric field gradients (8 atoms, 1,540 k-points): 13 min on 4 vCPUs (Intel Xeon).", "Our DFT code, r²SCAN single point with electric field gradients on a coarser k-mesh as a check (8 atoms, 704 k-points): 74 s on 4 vCPUs (Intel Xeon).", "Our DFT code, r²SCAN single point (8 atoms, 336 k-points): 72 s on 4 vCPUs (AMD EPYC).", "Together these used 62 vCPU-minutes."]}}